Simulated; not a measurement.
{"formula": "Ba3NpRe2N8", "space_group": "P-3m1", "property": "magnetic ground state among collinear orders", "method": {"name": "r²SCAN", "program": "dft", "known_error": "On compounds of Ce, Yb and the actinides in our tests, it told rightly whether a magnet has a net moment or is an antiferromagnet in 29 of 41, and gave moments to 30 of 43 that have no magnetic order."}, "notes": ["The moments are spins alone, and a site's is that within a sphere whose radius is about 0.4 of its atom's shortest bond.", "A partly filled 5f shell has several states in r²SCAN, and a calculation can end in one that is up to 0.1 eV per atom above the lowest, with another gap and another ranking of the magnetic orders.", "The moments on neptunium are the spins alone, without the orbital moment, which opposes the spin and is usually as large or larger. The real moments on neptunium, and their order, may be quite different, or they may vanish.", "r²SCAN puts the filled 5f levels of neptunium too high and the empty ones too low, so the real gap may be much wider than r²SCAN's. Spin–orbit coupling, which is left out, splits the 5f bands of neptunium, and may change the band gap markedly."], "caution": "Some of these results are doubtful; see the notes after them.", "values": {"magnetic_order": "antiferromagnetic", "kind_of_order_is_decided_in_this_method": false, "net_moment_μB_per_formula_unit": 0.0, "site_moments_μB": {"Np": [2.58, -2.58]}, "list_of_orders": [{"order": "the ground state's order (spins opposed in none of the Np–Np pairs at 6.09 Å and all at 7.77 Å)", "energy_meV_per_magnetic_atom": -0.5}, {"order": "parallel spins", "energy_meV_per_magnetic_atom": 0}, {"order": "spins opposed in 2/3 of the Np–Np pairs at 6.09 Å and all at 7.77 Å", "energy_meV_per_magnetic_atom": 4.8}, {"order": "spins opposed in 2/3 of the Np–Np pairs at 6.09 Å and none at 7.77 Å", "energy_meV_per_magnetic_atom": 4.9}]}, "structure": {"cell": {"a": 6.091, "c": 7.773}, "sites": [["Ba", "1a", 0, 0, 0], ["Ba", "2d", "1/3", "2/3", 0.3275], ["Np", "1b", 0, 0, 0.5], ["Re", "2d", "1/3", "2/3", 0.7701], ["N", "2d", "1/3", "2/3", 0.9955], ["N", "6i", 0.1711, 0.8289, 0.6851]], "relaxed_in": "r²SCAN", "starting_structure": "a calculated one from the Alexandria database"}, "ground_state": {"method": "r²SCAN", "program": "dft", "energy_above_hull_meV_per_atom": null}, "notes_on_the_results": {"notes": ["By their coarse meshes of k-points, the list's energies can be several meV off.", "The magnetic order is undecided, since the lowest states are too close to rank with confidence. One of them has a net moment of 3.0 μB per formula unit, and the values are for another. Spins are parallel out to 6.09 Å, and opposed in all of the Np–Np pairs at 7.77 Å and in all at 9.88 Å. The spins form alternating (001) layers, 7.8 Å apart. With its spins parallel, the net moment is 3.00 μB per formula unit, which counts the spin outside the spheres too.", "This is the lowest state found from six collinear starts. The list's distances and energies, per Np, are from rougher runs with fewer k-points, on the structure relaxed from parallel spins. With the full k-points, and relaxed only where that promised a gain, this state lies 0.4 meV per Np below parallel spins. Relaxing this order promised next to no gain, so its structure is the one to which the parallel start relaxed. The gap depends on the order: in r²SCAN and on the same k-points, another state, with a net moment of 3.0 μB per formula unit, has a gap that is 0.09 eV narrower. The list leaves out further states, from +5.5 up.", "The f electrons can settle in several states here, and a plain start needn't reach the lowest. So after a first relaxation and search of the magnetic orders, the DFT code searched for it, on coarse settings and with no symmetry imposed. The r²SCAN structure and order were then found again, starting from that search's orbitals. A lower state may still exist, as in a larger cell. The starts and orders that this record tells of are the second search's. Each search of the orbitals was also tried with a negligible U, of 10⁻⁶ eV, which can change where it ends. The crystal isn't compared with competing phases, since their orbitals weren't searched in that way. The ground state wasn't run with spin–orbit coupling, since such a run can't be started from chosen orbitals here."]}}